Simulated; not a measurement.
{"formula": "Sc5Al2Sn", "space_group": "I4/mcm", "property": "electric field gradients and quadrupole couplings", "method": {"name": "r²SCAN", "program": "dft", "known_error": "In our tests on 74 crystals, 83 quadrupole couplings of various elements lay typically 10% from the measured ones, and within 25% four times in five, though small ones can be far off."}, "notes": ["The gradients are for atoms at rest. Vzz is the tensor's principal value of largest size. A coupling is the size of eQVzz/h, for the isotope's tabulated quadrupole moment Q (Stone, IAEA, INDC(NDS)-0833, 2021). A site's number counts its element's sites in the structure's order.", "Spin–orbit coupling is left out, which can move the gradients at and beside Sn. In our tests it moved some heavy elements' by next to nothing, and Bi's in Bi₂Se₃ by over half."], "caution": "Some of these results are doubtful; see the notes after them.", "values": {"sites": {"Sc1": {"Vzz_1e21_V_per_m2": 3.02, "asymmetry": 0.0, "isotope": "45Sc", "quadrupole_coupling_size_MHz": 16.1, "highest_NQR_line_MHz": 3.44}, "Sc2": {"Vzz_1e21_V_per_m2": -1.44, "asymmetry": 0.02, "isotope": "45Sc", "quadrupole_coupling_size_MHz": 7.65, "highest_NQR_line_MHz": 1.64}, "Al": {"Vzz_1e21_V_per_m2": -1.47, "asymmetry": 0.39, "Vzz_axis": "at right angles to c", "isotope": "27Al", "quadrupole_coupling_size_MHz": 5.2, "highest_NQR_line_MHz": 1.52}, "Sn": {"Vzz_1e21_V_per_m2": -5.22, "asymmetry": 0.0}}}, "structure": {"cell": {"a": 7.621, "c": 12.128}, "sites": [["Sc", "4c", 0, 0, 0], ["Sc", "16l", 0.158, 0.658, 0.1489], ["Al", "8h", 0.3654, 0.8654, 0], ["Sn", "4a", 0, 0, 0.25]], "relaxed_in": "r²SCAN", "starting_structure": "a calculated one from the Alexandria database"}, "ground_state": {"method": "r²SCAN", "program": "dft", "energy_above_hull_meV_per_atom": 30, "magnetic_order": "none"}, "notes_on_the_results": {"notes": ["By Löwdin's projections, Al's p orbital along the axis of Vzz holds 1.00 electrons, and the two across it 0.90 each on average. These counts move charge from anions to cations, so they compare only between sites with like neighbours, and to about 0.03 electron. In our tests an imbalance of under 0.2 electron followed the gradient poorly.", "At Sc1, Sc2 and Sn, a coarser mesh of k-points may change the gradient by up to a quarter, or by 0.04 × 10²¹ V/m² where it is small."]}, "run_times": {"this_property": ["r²SCAN single point with electric field gradients (16 atoms, 600 k-points): 13 s on 16 vCPUs (AMD EPYC).", "r²SCAN single point with electric field gradients (16 atoms, 245 k-points): 17 s on 4 vCPUs (AMD EPYC).", "r²SCAN single point (16 atoms, 245 k-points): 26 s on 4 vCPUs (AMD EPYC).", "Together these used 6.3 vCPU-minutes."]}}